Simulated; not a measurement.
{"material": "amorphous Si₆₂Li₂₁Al₁₇ oxide", "family": "silicate glasses and oxynitrides", "design": {"base": "Si", "second": "Li", "second_percent": 21, "third": "Al", "third_percent": 17, "fourth": null, "fourth_percent": 0, "nitrogen": 0}, "nominal_atomic_percent": {"Al": 6.54, "Li": 8.08, "O": 61.54, "Si": 23.85}, "method": "One cell of this glass, which learned potentials quenched from the melt and DFT then relaxed. One cell's values scatter about the glass's. Springs kept the hot anions from pairing. So fast a quench leaves more disorder than a real glass has, and the composition may really crystallise or unmix. VASP then calculated the cells in r²SCAN+rVV10 at one k-point, without spin. A cell counts as relaxed if no force is over 0.15 eV/Å. A learned potential proposes how the ions follow a strain or a field, and directions in which it slides are pinned. That can leave one cell's modulus a fifth too high. The moduli are Voigt's averages, an upper bound. Neighbours are counted within 1.32 times the cation's usual distance to its three nearest anions, and their means are over the cations. The mean bond length averages each kind of bond's median. The formation energy is from the elements' crystals and molecules, whose runs had their own cutoff and k-meshes, with no correction. The electrons' responses are plain r²SCAN's. The spectrum is of independent electrons on a finer mesh, with the empty bands raised by HSE06's shift. Tauc's line is fitted where α is 30,000 to 200,000 per cm, and no gap is given where it ends well below the cells' lowest transitions. The index is at 633 nm, from ε∞ in a finite field, with that spectrum's dispersion.", "check_against_measurements": {"summary": "Against measurements on dense films and bulk glasses of oxides and oxynitrides, this method's mean error, and its root-mean-square error in a change, were: density 1% low and 5% (45 cases); Young's modulus 18% low and 21% (29 cases); index 1% high and 3% (34 cases); dielectric constant κ 3% low and 37% (76 cases); Tauc gap 13% low and 23% (31 cases, and 1 with no value). Over amorphous materials of all sorts, they were 1% high and 2% for 50 bond lengths, and 1% high and 13% for 53 coordination numbers. No formation energy or thermal conductivity was compared.", "properties": {"density": {"bar": "met", "least_change_taken_as_resolved": "12%"}, "Young's modulus": {"bar": "missed, with an error in a change of 21% (23% among films), against a bar of 11% and 64% for predicting no change", "least_change_taken_as_resolved": "26%"}, "refractive index": {"bar": "missed, with an error in a change of 4.1% among films, against a bar of 3.5% and 19% for predicting no change", "least_change_taken_as_resolved": "7%"}, "dielectric constant κ": {"bar": "missed, with an error in a change of 37% (45% among films), against a bar of 15% and 90% for predicting no change", "least_change_taken_as_resolved": "45%"}, "Tauc gap": {"bar": "missed, with an error in a change of 23%, against a bar of 9% and 39% for predicting no change", "least_change_taken_as_resolved": "26%"}, "mean bond length": {"bar": "missed, with an error in a change of 2.7% among films, against a bar of 2% and 22% for predicting no change", "least_change_taken_as_resolved": "4%"}, "mean coordination number": {"bar": "missed, with an error in a change of 13% (15% among films), against a bar of 10% and 69% for predicting no change", "least_change_taken_as_resolved": "17%"}}}, "atoms_in_the_cell": {"Al": 7, "Li": 9, "O": 63, "Si": 24}, "density_g_per_cm3": 2.396, "youngs_modulus_gpa": 58.099, "mean_coordination": 3.95, "mean_bond_length_angstrom": 1.738, "formation_energy_ev_per_atom": -2.945, "static_dielectric_constant": 5.845, "refractive_index": 1.521, "tauc_gap_ev": 6.849, "bulk_modulus_gpa": 32.376, "shear_modulus_gpa": 24.19, "electronic_dielectric_constant": 2.287, "hse06_gap_between_levels_at_gamma_ev": 5.765, "failures": [], "structure_from_the_learned_potential": {"cubic_cell_side_angstrom": 11.064, "positions_angstrom": {"Al": [[7.118, 0.039, 2.792], [2.588, 0.275, 9.175], [0.477, 4.512, 3.653], [1.577, 8.984, 3.821], [7.584, 0.508, 7.915], [10.699, 10.687, 2.613], [9.6, 1.599, 1.366]], "Li": [[4.873, 10.491, 10.883], [8.38, 2.882, 9.764], [2.578, 9.718, 6.365], [5.95, 5.092, 2.368], [9.624, 10.758, 5.595], [6.682, 8.813, 10.017], [5.974, 10.321, 5.076], [1.206, 7.932, 1.092], [4.573, 7.685, 0.301]], "O": [[7.445, 9.74, 3.961], [5.788, 6.447, 6.643], [2.132, 2.492, 0.394], [8.777, 1.359, 10.892], [8.362, 3.069, 5.606], [6.64, 0.033, 1.023], [1.107, 8.521, 5.444], [4.298, 9.022, 2.286], [1.697, 5.045, 2.505], [8.541, 7.891, 2.474], [9.067, 0.119, 2.223], [9.141, 3.222, 1.668], [2.863, 10.164, 4.158], [4.408, 6.24, 2.648], [10.511, 8.659, 7.321], [6.445, 0.512, 6.562], [0.579, 7.178, 9.931], [8.765, 10.434, 7.384], [10.347, 6.451, 6.129], [3.949, 1.293, 6.481], [1.781, 11.062, 10.675], [1.33, 5.703, 7.781], [0.551, 9.251, 2.434], [4.762, 8.919, 9.827], [9.668, 8.663, 4.805], [7.778, 5.521, 1.621], [7.821, 8.028, 7.334], [1.746, 1.688, 5.439], [4.209, 8.446, 7.119], [0.056, 2.775, 3.763], [9.657, 6.05, 8.783], [5.69, 2.469, 8.023], [10.331, 1.558, 6.144], [4.761, 7.906, 4.693], [1.138, 4.851, 5.23], [11.036, 0.124, 4.256], [5.811, 2.818, 5.332], [0.296, 0.969, 1.529], [7.332, 4.089, 3.492], [4.251, 0.79, 9.648], [8.114, 5.462, 6.832], [6.832, 7.648, 0.369], [3.28, 6.126, 6.079], [7.484, 1.494, 3.685], [1.934, 4.84, 10.153], [5.296, 0.066, 3.409], [3.741, 4.489, 1.029], [9.486, 6.899, 0.293], [9.227, 8.586, 9.474], [2.746, 6.949, 0.791], [7.536, 7.188, 4.837], [3.032, 0.397, 1.867], [2.622, 9.778, 8.394], [7.082, 10.932, 9.481], [10.156, 3.95, 7.307], [9.917, 5.156, 3.288], [3.055, 7.128, 9.058], [8.507, 2.021, 8.038], [6.383, 2.17, 10.475], [2.436, 7.539, 3.428], [4.07, 3.393, 9.814], [2.793, 3.667, 6.902], [1.914, 1.458, 8.107]], "Si": [[3.684, 8.59, 8.696], [2.931, 3.783, 10.887], [10.017, 7.186, 9.88], [9.331, 2.648, 6.795], [4.458, 7.186, 6.129], [7.263, 0.789, 10.816], [2.54, 2.076, 6.776], [9.681, 5.492, 7.257], [1.754, 6.204, 9.286], [3.886, 10.542, 2.948], [10.735, 7.996, 5.871], [8.266, 8.36, 3.978], [1.841, 0.965, 0.871], [5.462, 1.81, 6.547], [2.965, 5.737, 1.803], [9.041, 8.958, 7.901], [8.077, 7.066, 1.136], [8.673, 4.481, 2.551], [5.058, 2.181, 9.497], [7.223, 2.81, 4.502], [4.007, 7.712, 3.254], [0.274, 1.616, 4.822], [7.327, 6.784, 6.389], [2.097, 5.075, 6.457]]}}, "structure_relaxed_by_dft": {"cubic_cell_side_angstrom": 11.024, "positions_angstrom": {"Al": [[7.1, 0.035, 2.806], [2.557, 0.272, 9.148], [0.462, 4.497, 3.631], [1.576, 8.925, 3.778], [7.554, 0.493, 7.887], [10.656, 10.62, 2.592], [9.553, 1.589, 1.376]], "Li": [[4.79, 10.431, 10.933], [8.347, 2.881, 9.762], [2.572, 9.701, 6.299], [5.878, 4.994, 2.296], [9.534, 10.713, 5.532], [6.666, 8.834, 9.965], [5.928, 10.25, 5.089], [1.291, 8.04, 0.926], [4.68, 7.587, 0.245]], "O": [[7.407, 9.698, 3.978], [5.767, 6.412, 6.638], [2.114, 2.479, 0.373], [8.754, 1.322, 10.857], [8.317, 3.086, 5.607], [6.604, 0.022, 1.043], [1.124, 8.465, 5.405], [4.314, 9.027, 2.274], [1.679, 5.047, 2.494], [8.483, 7.87, 2.463], [9.023, 0.095, 2.223], [9.074, 3.214, 1.643], [2.849, 10.118, 4.146], [4.429, 6.232, 2.614], [10.501, 8.614, 7.299], [6.41, 0.491, 6.539], [0.601, 7.19, 9.917], [8.746, 10.4, 7.34], [10.299, 6.417, 6.096], [3.909, 1.263, 6.479], [1.77, 10.986, 10.657], [1.311, 5.699, 7.75], [0.574, 9.206, 2.378], [4.749, 8.903, 9.79], [9.641, 8.637, 4.782], [7.718, 5.504, 1.608], [7.812, 7.994, 7.323], [1.722, 1.696, 5.426], [4.212, 8.441, 7.079], [0.038, 2.76, 3.73], [9.656, 6.035, 8.768], [5.658, 2.453, 7.995], [10.262, 1.534, 6.106], [4.779, 7.894, 4.67], [1.124, 4.825, 5.206], [11.003, 0.102, 4.227], [5.764, 2.793, 5.305], [0.283, 0.96, 1.524], [7.279, 4.073, 3.478], [4.212, 0.791, 9.639], [8.091, 5.421, 6.858], [6.781, 7.63, 0.352], [3.26, 6.125, 6.04], [7.488, 1.484, 3.695], [1.911, 4.83, 10.12], [5.284, 0.097, 3.43], [3.719, 4.472, 1.046], [9.438, 6.874, 0.298], [9.224, 8.586, 9.456], [2.778, 6.941, 0.751], [7.526, 7.133, 4.835], [3.026, 0.42, 1.871], [2.598, 9.748, 8.353], [7.052, 10.864, 9.448], [10.148, 3.919, 7.295], [9.861, 5.141, 3.285], [3.064, 7.102, 9.001], [8.462, 2.01, 8.027], [6.367, 2.149, 10.442], [2.466, 7.5, 3.388], [4.067, 3.405, 9.786], [2.792, 3.665, 6.885], [1.878, 1.473, 8.106]], "Si": [[3.678, 8.574, 8.653], [2.915, 3.78, 10.85], [9.995, 7.178, 9.861], [9.29, 2.636, 6.786], [4.453, 7.167, 6.102], [7.236, 0.761, 10.786], [2.511, 2.075, 6.768], [9.67, 5.461, 7.249], [1.756, 6.197, 9.254], [3.881, 10.529, 2.956], [10.711, 7.954, 5.843], [8.232, 8.317, 3.977], [1.825, 0.961, 0.874], [5.422, 1.787, 6.525], [2.951, 5.748, 1.802], [9.033, 8.934, 7.876], [8.024, 7.044, 1.128], [8.618, 4.47, 2.54], [5.035, 2.173, 9.473], [7.19, 2.804, 4.499], [4.037, 7.7, 3.226], [0.257, 1.602, 4.795], [7.311, 6.739, 6.392], [2.087, 5.066, 6.429]]}}, "run_times": ["melt and quench on the learned potential PET-MAD-S 1.6 (with VASP's single points, to correct its pressure), 6 runs (99 to 103 atoms): 5,645 to 6,106 s each on 4 vCPUs (AMD EPYC).", "r²SCAN+rVV10 relaxation in VASP, 6 runs (99 to 103 atoms): 435 to 949 s each on 16 vCPUs (AMD EPYC, Intel Xeon).", "r²SCAN response to a field in VASP, 4 runs (99 to 103 atoms): 671 to 2,001 s each on 16 vCPUs (AMD EPYC, Intel Xeon).", "r²SCAN response to a field in VASP (again, by damped steps, as the Born charges had missed their sum rule), 3 runs (99 to 100 atoms): 1,915 to 2,756 s each on 16 vCPUs (AMD EPYC).", "r²SCAN+rVV10 force constants in VASP, 4 runs (99 to 103 atoms): 510 to 684 s each on 16 vCPUs (AMD EPYC, Intel Xeon).", "r²SCAN+rVV10 elastic constants in VASP, 6 runs (99 to 103 atoms): 765 to 1,120 s each on 16 vCPUs (AMD EPYC, Intel Xeon).", "HSE06 levels in VASP, 4 runs (99 to 103 atoms): 94 to 176 s each on 16 vCPUs (AMD EPYC, Intel Xeon).", "r²SCAN optical spectrum in VASP, 4 runs (99 to 103 atoms): 354 to 713 s each on 16 vCPUs (AMD EPYC)."]}